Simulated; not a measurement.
{"formula": "BaAu2SnSe3S", "space_group": "P1", "property": "Seebeck coefficient against doping and temperature", "of": {"carriers": "electrons"}, "method": {"name": "Boltzmann equation at a constant relaxation time, on HSE06's bands with spin–orbit coupling, as our own script fitted them to its levels and r²SCAN's", "program": "The DFT code and BoltzTraP2 26.3.1", "known_error": "In our tests on 16 doped crystals with gaps under 1 eV in r²SCAN, it missed 66 measured coefficients by 20 μV/K in the median, and nine in ten by under 70."}, "notes": ["Each mass is that of one parabolic band with as many electrons and the same conductivity or Seebeck coefficient.", "The values without an axis are for grains of all orientations side by side. In so low a symmetry the axes are the conductivity's principal ones, which are found anew at each doping and temperature.", "While one sign of carrier conducts, the coefficient depends on how the relaxation time changes with energy, and not on its length. The second set of values has scattering in proportion to the density of states, which in doped crystals missed measurements by more, nearly always falling short, and sometimes had the wrong sign.", "Doping only moves the Fermi level in the static crystal's bands, which is crude at 10²¹ per cm³. Phonon drag and polarons are left out, and whether the crystal can be so doped or so heated isn't calculated."], "caution": "The crystal's structure or ground state is in some doubt; see the notes after the results.", "values": {"net_doping_per_cm3": [1e+18, 1e+19, 1e+20, 1e+21], "seebeck_coefficient_microvolt_per_K": {"300 K": [-386, -203, -89, -53], "600 K": [-527, -335, -179, -82], "900 K": [-624, -428, -247, -104]}, "seebeck_coefficient_with_scattering_by_density_of_states_microvolt_per_K": {"300 K": [-319, -133, -24, 30], "600 K": [-420, -227, -65, 38], "900 K": [-503, -307, -125, 13]}, "seebeck_coefficient_by_axis_microvolt_per_K": {"best conducting": {"300 K": [-387, -204, -89, -54], "600 K": [-528, -336, -180, -84], "900 K": [-626, -430, -249, -105]}, "second": {"300 K": [-383, -200, -90, -55], "600 K": [-523, -332, -180, -86], "900 K": [-624, -430, -249, -107]}, "third": {"300 K": [-388, -207, -88, -48], "600 K": [-530, -337, -174, -76], "900 K": [-619, -423, -241, -97]}}, "conductivity_over_relaxation_time_1e18_per_ohm_m_s": {"300 K": [0.069, 0.67, 5.7, 31], "600 K": [0.055, 0.54, 4.6, 25], "900 K": [0.037, 0.36, 3.3, 20]}, "conductivity_over_relaxation_time_by_axis_1e18_per_ohm_m_s": {"best conducting": {"300 K": [0.094, 0.92, 7.7, 44], "600 K": [0.075, 0.73, 6.3, 35], "900 K": [0.051, 0.5, 4.5, 28]}, "second": {"300 K": [0.06, 0.58, 4.7, 26], "600 K": [0.046, 0.45, 3.8, 21], "900 K": [0.031, 0.3, 2.7, 17]}, "third": {"300 K": [0.053, 0.52, 4.6, 23], "600 K": [0.043, 0.43, 3.6, 19], "900 K": [0.029, 0.28, 2.5, 15]}}, "undoped_seebeck_coefficient_microvolt_per_K": {"600 K": -19, "900 K": 122}, "undoped_seebeck_coefficient_with_scattering_by_density_of_states_microvolt_per_K": {"600 K": -88, "900 K": 206}, "undoped_seebeck_coefficient_by_axis_microvolt_per_K": {"best conducting": {"600 K": 407, "900 K": 407}, "second": {"600 K": -524, "900 K": 128}, "third": {"600 K": -112, "900 K": -332}}, "undoped_conductivity_over_relaxation_time_1e18_per_ohm_m_s": {"600 K": 1.2e-05, "900 K": 0.0015}, "undoped_conductivity_over_relaxation_time_by_axis_1e18_per_ohm_m_s": {"best conducting": {"600 K": 1.5e-05, "900 K": 0.002}, "second": {"600 K": 1.1e-05, "900 K": 0.0013}, "third": {"600 K": 1e-05, "900 K": 0.0013}}, "undoped_carriers_of_each_sign_per_cm3": {"600 K": 110000000000000.0, "900 K": 1.7e+16}, "fermi_level_above_the_conduction_band_bottom_eV": {"300 K": [-0.05, 0.02, 0.14, 0.32], "600 K": [-0.17, -0.05, 0.1, 0.29], "900 K": [-0.34, -0.16, 0.03, 0.25]}, "conductivity_mass_in_electron_masses": {"300 K": [0.41, 0.42, 0.5, 0.92], "600 K": [0.51, 0.53, 0.61, 1.1], "900 K": [0.77, 0.78, 0.86, 1.4]}, "seebeck_mass_in_electron_masses": {"300 K": [0.43, 0.46, 0.68, 1.8], "600 K": [0.65, 0.67, 0.86, 1.4], "900 K": [0.92, 0.93, 1.0, 1.3]}, "highest_power_factor_over_relaxation_time_1e10_W_per_m_K2_s": {"300 K": 9.2, "600 K": 20, "900 K": 26}, "doping_at_that_power_factor_per_cm3": {"300 K": 7e+20, "600 K": 5e+20, "900 K": 4e+20}, "seebeck_coefficient_at_that_power_factor_microvolt_per_K": {"300 K": -60, "600 K": -111, "900 K": -156}, "with_a_coefficient_of_at_least_100_microvolt_per_K": {"highest_power_factor_over_relaxation_time_1e10_W_per_m_K2_s": {"300 K": 4.3}, "doping_at_that_power_factor_per_cm3": {"300 K": 7e+19}, "seebeck_coefficient_at_that_power_factor_microvolt_per_K": {"300 K": -101}}, "gap_of_these_bands_eV": 1.29}, "structure": {"cell": {"a": 6.632, "b": 6.685, "c": 6.706, "alpha": 103.27, "beta": 119.15, "gamma": 106.07}, "sites": [["Ba", "1a", 0, 0, 0], ["Au", "1a", 0.4979, 0.6773, 0.1761], ["Au", "1a", 0.5022, 0.3133, 0.837], ["Sn", "1a", 0.9932, 0.4906, 0.4942], ["Se", "1a", 0.0248, 0.4917, 0.8902], ["Se", "1a", 0.3996, 0.4912, 0.5414], ["Se", "1a", 0.9714, 0.8594, 0.4651], ["S", "1a", 0.6154, 0.1457, 0.1185]], "relaxed_in": "r²SCAN+rVV10", "starting_structure": "a calculated one from the Open Quantum Materials Database"}, "ground_state": {"method": "r²SCAN+rVV10", "program": "dft", "energy_above_hull_meV_per_atom": 27, "magnetic_order": "none"}, "notes_on_the_results": {"notes": ["The bands are r²SCAN's, corrected by a fit to HSE06's own levels at 44 k-points. Near the edges the fit misses a point that is left out of it by about 4 meV, on average.", "The bands have a gap of 1.29 eV, against a gap of 0.89 eV in r²SCAN with spin–orbit coupling.", "Within 0.3 eV of their bottom, the conduction bands have minima at Γ (one valley), at the zone-boundary point k = (−0.5, 0.5, 0.5) (one valley, 0.09 eV higher), at a point near k = (0.14, 0.36, 0.12) (2 valleys, in one spin–orbit branch, 0.23 eV higher), at a point near k = (0.36, 0.11, −0.63) (2 valleys, in one spin–orbit branch, 0.25 eV higher) and further off at other points. Here k is in the reciprocal axes of the conventional cell. Valleys with a barrier of under 15 meV between them count as one. Where the coupling parts the spins, a valley that is named for a point may lie beside it. Where two bands cross, the interpolation can make the crossing look like a valley.", "The sums count the calculated bands' states within 1.2 eV of the band edges, with BoltzTraP2's limit on the Fermi function's argument (fd._FD_XMAX) set to 60. For the second set, our script finds the mean squared velocity at each energy in bins of 0.005 meV, on up to eight randomly shifted k-meshes.", "BoltzTraP2 interpolated the bands from 360 k-points that symmetry leaves distinct, and misses further points near the edges by about 1 meV. As a check, the sums were repeated with those further points in the interpolation, with other random shifts. That changes the given tables of Seebeck coefficients and conductivities by 10% or less, with a coefficient's size taken as at least 86 μV/K and at most 500.", "The undoped values hang on the gap, and the coefficient above all on the assumption that electrons and holes have the same relaxation time. At 600 and 900 K they hold only for a perfect crystal, since a real one's defects can outnumber so few carriers. At 300 K so few carriers cross the gap that they aren't given.", "The highest power factor is sought among the dopings of 10¹⁷ to 10²¹ per cm³ that give the coefficient the carriers' own sign, and leave the Fermi level within 0.5 eV of the gap. At 300 K its coefficient is under 100 μV/K in size, so the carriers' own conduction of heat would leave a poor thermoelectric.", "The remaining notes are on the crystal's structure and ground state.", "At its size, the gap in r²SCAN+rVV10 is typically 20 to 40% too narrow, by our tests, and can be under half the real one."]}, "run_times": {"this_property": ["r²SCAN single point (8 atoms, 4×4×4 k-mesh): 18 s on 4 vCPUs (AMD EPYC).", "r²SCAN single point (8 atoms, 6×6×6 k-mesh): 17 s on 16 vCPUs (AMD EPYC).", "r²SCAN single point with band energies (8 atoms, 5×5×5 k-mesh, bands at 260 k-points): 22 s on 16 vCPUs (AMD EPYC).", "r²SCAN single point with band energies (8 atoms, 5×5×5 k-mesh, bands at 14 k-points): 41 s on 4 vCPUs (AMD EPYC).", "r²SCAN+SOC single point with band energies, 6 runs (8 atoms, 120 k-points): from 35 s (bands at 14 k-points) to 79 s (bands at 74 k-points) on 16 vCPUs (AMD EPYC), summing to 6.0 min.", "Gaussian-process model of a hybrid's correction to the bands, 3 runs: 1 s each on 4 vCPUs (Intel Xeon), summing to 3 s.", "HSE06+SOC single point with band energies, 2 runs (8 atoms, 3×3×3 k-mesh, light settings): 2.7 min (bands at 18 k-points) and 2.9 min (bands at 12 k-points) on 16 vCPUs (AMD EPYC).", "BoltzTraP2, band interpolation and Boltzmann transport, 2 runs (8 atoms, 8 bands): 26 s (360 irreducible k-points) and 27 s (396 irreducible k-points) on 4 vCPUs (Intel Xeon).", "BoltzTraP2, band interpolation and search for valleys (8 atoms, 8 bands, 360 irreducible k-points): 5 s on 4 vCPUs (Intel Xeon).", "Together these used 3.4 vCPU-hours."]}}